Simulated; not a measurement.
{"formula": "AgZn2MnSe4", "space_group": "I-42m", "property": "band gap", "method": {"name": "HSE06, without phonons or spin–orbit coupling", "program": "dft", "known_error": "In our tests HSE06 and r²SCAN disagreed on which magnets are half-metals, as on Co₂MnSi and Co₂FeSi, and we have no test of one spin's gap against measurement."}, "notes": ["HSE06 exaggerates a metal's splitting of the spins, and can make a half-metal of one that really has no such gap, or no moments.", "The calculation keeps the crystal's symmetry, so it could miss a gap that needs orbitals or charges to order, or atoms to pair.", "The remaining notes are on the crystal's structure and ground state.", "Without a U, r²SCAN can turn an insulating sulfide or selenide with moments into a metal, as r²SCAN did GaV₄S₈ in our tests, though most such metals had no gap in HSE06 either.", "r²SCAN can give a metal moments that are too large, or that the real one lacks, and can choose the wrong order."], "caution": "The crystal's structure or ground state is in some doubt; see the notes after the results.", "structure": {"cell": {"a": 5.656, "c": 11.928}, "sites": [["Ag", "2a", 0, 0, 0], ["Zn", "4d", 0, 0.5, 0.25], ["Mn", "2b", 0, 0, 0.5], ["Se", "8i", 0.2391, 0.2391, 0.3685]], "relaxed_in": "r²SCAN", "starting_structure": "a calculated one from the Alexandria database"}, "values": {"band_gap_eV": 0.0, "gap_of_one_spin_eV": 2.91}, "ground_state": {"method": "r²SCAN", "program": "dft", "energy_above_hull_meV_per_atom": 58, "band_gap_eV": 0.0, "magnetic_order": "ferromagnetic"}, "notes_on_the_results": {"notes": ["It is a half-metal in HSE06: the minority spin has a gap of 2.91 eV, with the Fermi level about 0.6 eV above the gap's lower edge.", "In r²SCAN it is a half-metal too.", "The remaining notes are on the crystal's structure and ground state.", "The Mn ions lie on a symmetry axis and, by a rough count from the net moment, may have their d level partly filled. Uniform strains that split it led to no clearly lower state, but no run started from a Jahn–Teller distortion that alternates from ion to ion. So r²SCAN could have missed a gap that needs such a distortion, or an order of the orbitals or charges."]}, "run_times": {"this_property": ["HSE06 single point with band energies, 2 runs (8 atoms, 75 k-points, bands at 7 k-points, spin-polarised): 56 to 78 s each on 16 vCPUs (AMD EPYC).", "PBEsol+U single point, 2 runs (8 atoms, 16 k-points, spin-polarised): 7 to 8 s each on 4 vCPUs (AMD EPYC).", "PBEsol+U search for the lowest filling of the orbitals (8 atoms, 16 k-points, spin-polarised, light settings): 7 s on 4 vCPUs (AMD EPYC).", "Together these used 37 vCPU-minutes."]}}